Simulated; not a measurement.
{"material": "amorphous Si₁O₁.₂₂N₀.₅₂ on GaN", "family": "amorphous insulators on GaN and silicon carbide", "design": {"channel": "GaN", "host": "Si", "guest": null, "share": 0.1, "nitrogen": 0.3}, "what": "one periodic stack of amorphous Si₁O₁.₂₂N₀.₅₂ and GaN(0001), with two interfaces", "formula": "Ga120H18N146O62Si46", "method": "Quenched from the melt with the learned potential PET-MAD, and partly relaxed in r²SCAN with the channel's inner planes held. The barriers use this stack's line-up, HSE06 edges for the channel, and dielectric-dependent PBE0 edges for the vibrating glass. The channel is two mirrored halves, whose backs are capped with hydrogen and face each other across a gap.", "check_against_measurements": {"summary": "Barriers for holes were compared with 18 photoemission values from three groups, mostly of simple oxides on GaN. A change of insulator within one group's values was 0.63 eV off, against 1.03 eV for predicting no change, but among the metal oxides alone it was hardly better than predicting no change. Barriers for electrons failed the same check (1.6 eV off, no better than no change), and oxynitrides, the interface's own dipole and the other properties are unchecked.", "properties": {"barrier for holes": {"bar": "missed, with an error in a change of 0.63 eV, where 0.5 was allowed and predicting no change gives 1.03", "least_change_taken_as_resolved": "0.65 eV"}}, "failed": {"barrier for electrons": "an error in a change of 1.63 eV, against a bar of 0.50 and 1.60 for predicting no change"}}, "known_limit": "Against 12 measured cases on GaN and SiC, ten of this method's conduction edges were within about 0.8 eV, as often high as low. MgO's was about 3 eV too low, and that of an oxide of Al and Ti 1.5 eV too high. So a change in the barrier for electrons between insulators was no better than predicting none.", "caveats": ["By our own rule, a cell is partly crystallised if its cations' strongest Bragg peak is over half a perfect crystal's. Glassy ones have 0.15 to 0.4 of it, and some lie between.", "The hybrid's gaps of these glasses can miss those of real films by about 2 eV either way. Silica's is 9.9 eV against a measured 8.9 (Afanas'ev and Stesmans, 2000), and MgO's barriers on GaN are 2.3 eV for holes and 0.1 for electrons, against a measured 1.2 and 2.8 (Supardan and colleagues, 2019)."], "against_photoemission": "This very pair wasn't compared. In the check's SiO₂ on GaN, the barrier for holes is within 0.1 eV of the median of 2 series of measurements (whose values span 1.2 eV). Nitrogen moves the valence edge, and this design may miss by another amount.", "quench_ps": 13.8, "partly_crystallised": false, "strongest_bragg_peak_of_the_cations": 0.223, "barriers_ev": {"electrons": 3.36, "holes": 0.062}, "r2scan_gap_at_one_k_point_ev": 0.806, "largest_force_left_ev_angstrom": 0.122, "structure_from_learned_potential": {"lattice_angstrom": [[9.567, 5.524, 0.0], [-9.567, 5.524, 0.0], [0.0, 0.0, 46.874]], "sites_fractional": [["Ga", 0.9821, 0.485, 0.5976], ["Ga", 0.1491, 0.8305, 0.5997], ["Ga", 0.9996, 0.0157, 0.595], ["Ga", 0.1573, 0.3236, 0.5961], ["Ga", 0.3223, 0.6647, 0.5971], ["Ga", 0.3291, 0.1654, 0.5973], ["Ga", 0.484, 0.4927, 0.5983], ["Ga", 0.654, 0.8338, 0.5978], ["Ga", 0.4842, 0.9985, 0.5985], ["Ga", 0.6565, 0.3303, 0.6056], ["Ga", 0.8235, 0.6762, 0.6018], ["Ga", 0.833, 0.1782, 0.5982], ["N", 0.1511, 0.6603, 0.5873], ["N", 0.3195, 0.9929, 0.5836], ["N", 0.171, 0.1694, 0.5811], ["N", 0.3196, 0.4983, 0.5844], ["N", 0.4868, 0.8317, 0.5842], ["N", 0.499, 0.3331, 0.5857], ["N", 0.6532, 0.6634, 0.5859], ["N", 0.8234, 0.0032, 0.5855], ["N", 0.658, 0.1667, 0.5873], ["N", 0.8222, 0.5025, 0.5888], ["N", 0.9889, 0.8386, 0.5848], ["N", 0.9979, 0.3338, 0.5821], ["Ga", 0.1646, 0.6662, 0.5437], ["Ga", 0.3316, 0.9991, 0.5429], ["Ga", 0.1682, 0.167, 0.541], ["Ga", 0.332, 0.4998, 0.5427], ["Ga", 0.4985, 0.8336, 0.5428], ["Ga", 0.5008, 0.333, 0.544], ["Ga", 0.6654, 0.6659, 0.5438], ["Ga", 0.8316, 0.0005, 0.543], ["Ga", 0.665, 0.1673, 0.5444], ["Ga", 0.8299, 0.5, 0.5448], ["Ga", 0.9989, 0.8336, 0.5433], ["Ga", 0.0002, 0.3335, 0.5415], ["N", 0.0, 0.5, 0.5295], ["N", 0.1667, 0.8333, 0.5295], ["N", 0.0, 0.0, 0.5295], ["N", 0.1667, 0.3333, 0.5295], ["N", 0.3333, 0.6667, 0.5295], ["N", 0.3333, 0.1667, 0.5295], ["N", 0.5, 0.5, 0.5295], ["N", 0.6667, 0.8333, 0.5295], ["N", 0.5, 0.0, 0.5295], ["N", 0.6667, 0.3333, 0.5295], ["N", 0.8333, 0.6667, 0.5295], ["N", 0.8333, 0.1667, 0.5295], ["Ga", 0.0, 0.5, 0.4878], ["Ga", 0.1667, 0.8333, 0.4878], ["Ga", 0.0, 0.0, 0.4878], ["Ga", 0.1667, 0.3333, 0.4878], ["Ga", 0.3333, 0.6667, 0.4878], ["Ga", 0.3333, 0.1667, 0.4878], ["Ga", 0.5, 0.5, 0.4878], ["Ga", 0.6667, 0.8333, 0.4878], ["Ga", 0.5, 0.0, 0.4878], ["Ga", 0.6667, 0.3333, 0.4878], ["Ga", 0.8333, 0.6667, 0.4878], ["Ga", 0.8333, 0.1667, 0.4878], ["N", 0.1667, 0.6667, 0.4741], ["N", 0.3333, 1.0, 0.4741], ["N", 0.1667, 0.1667, 0.4741], ["N", 0.3333, 0.5, 0.4741], ["N", 0.5, 0.8333, 0.4741], ["N", 0.5, 0.3333, 0.4741], ["N", 0.6667, 0.6667, 0.4741], ["N", 0.8333, 1.0, 0.4741], ["N", 0.6667, 0.1667, 0.4741], ["N", 0.8333, 0.5, 0.4741], ["N", 0.0, 0.8333, 0.4741], ["N", 1.0, 0.3333, 0.4741], ["Ga", 0.1667, 0.6667, 0.4324], ["Ga", 0.3333, 1.0, 0.4324], ["Ga", 0.1667, 0.1667, 0.4324], ["Ga", 0.3333, 0.5, 0.4324], ["Ga", 0.5, 0.8333, 0.4324], ["Ga", 0.5, 0.3333, 0.4324], ["Ga", 0.6667, 0.6667, 0.4324], ["Ga", 0.8333, 1.0, 0.4324], ["Ga", 0.6667, 0.1667, 0.4324], ["Ga", 0.8333, 0.5, 0.4324], ["Ga", 0.0, 0.8333, 0.4324], ["Ga", 1.0, 0.3333, 0.4324], ["N", 0.0, 0.5, 0.4187], ["N", 0.1667, 0.8333, 0.4187], ["N", 0.0, 0.0, 0.4187], ["N", 0.1667, 0.3333, 0.4187], ["N", 0.3333, 0.6667, 0.4187], ["N", 0.3333, 0.1667, 0.4187], ["N", 0.5, 0.5, 0.4187], ["N", 0.6667, 0.8333, 0.4187], ["N", 0.5, 0.0, 0.4187], ["N", 0.6667, 0.3333, 0.4187], ["N", 0.8333, 0.6667, 0.4187], ["N", 0.8333, 0.1667, 0.4187], ["Ga", 0.0, 0.5, 0.3769], ["Ga", 0.1667, 0.8333, 0.3769], ["Ga", 0.0, 0.0, 0.3769], ["Ga", 0.1667, 0.3333, 0.3769], ["Ga", 0.3333, 0.6667, 0.3769], ["Ga", 0.3333, 0.1667, 0.3769], ["Ga", 0.5, 0.5, 0.3769], ["Ga", 0.6667, 0.8333, 0.3769], ["Ga", 0.5, 0.0, 0.3769], ["Ga", 0.6667, 0.3333, 0.3769], ["Ga", 0.8333, 0.6667, 0.3769], ["Ga", 0.8333, 0.1667, 0.3769], ["N", 0.1667, 0.6667, 0.3633], ["N", 0.3333, 1.0, 0.3633], ["N", 0.1667, 0.1667, 0.3633], ["N", 0.3333, 0.5, 0.3633], ["N", 0.5, 0.8333, 0.3633], ["N", 0.5, 0.3333, 0.3633], ["N", 0.6667, 0.6667, 0.3633], ["N", 0.8333, 1.0, 0.3633], ["N", 0.6667, 0.1667, 0.3633], ["N", 0.8333, 0.5, 0.3633], ["N", 0.0, 0.8333, 0.3633], ["N", 1.0, 0.3333, 0.3633], ["H", 0.3333, 1.0, 0.3415], ["H", 0.1667, 0.1667, 0.3415], ["H", 0.3333, 0.5, 0.3415], ["H", 0.5, 0.8333, 0.3415], ["H", 0.6667, 0.6667, 0.3415], ["H", 0.6667, 0.1667, 0.3415], ["H", 0.8333, 0.5, 0.3415], ["H", 0.0, 0.8333, 0.3415], ["H", 1.0, 0.3333, 0.3415], ["Ga", 0.0104, 0.5089, 0.998], ["Ga", 0.1727, 0.8469, 0.9999], ["Ga", 0.0193, 0.9972, 0.0011], ["Ga", 0.1754, 0.3383, 0.0059], ["Ga", 0.3416, 0.6657, 0.0016], ["Ga", 0.3541, 0.1838, 0.0015], ["Ga", 0.5163, 0.5062, 0.9983], ["Ga", 0.6775, 0.8337, 0.9972], ["Ga", 0.5091, 0.0032, 0.0052], ["Ga", 0.6779, 0.3346, 0.0012], ["Ga", 0.8393, 0.6683, 0.0008], ["Ga", 0.8353, 0.1572, 0.9956], ["N", 0.1764, 0.6772, 0.0131], ["N", 0.3438, 0.0071, 0.0134], ["N", 0.1772, 0.1725, 0.0145], ["N", 0.3454, 0.5002, 0.0147], ["N", 0.5099, 0.8357, 0.0126], ["N", 0.5171, 0.3441, 0.0159], ["N", 0.6735, 0.6721, 0.0146], ["N", 0.8485, 0.001, 0.0113], ["N", 0.6782, 0.1658, 0.0144], ["N", 0.8439, 0.5025, 0.0133], ["N", 0.0048, 0.8294, 0.0161], ["N", 0.0021, 0.3328, 0.0105], ["Ga", 0.1671, 0.6681, 0.0549], ["Ga", 0.3334, 0.0003, 0.0559], ["Ga", 0.1674, 0.1662, 0.0563], ["Ga", 0.3368, 0.5006, 0.0563], ["Ga", 0.502, 0.8327, 0.0555], ["Ga", 0.5025, 0.3359, 0.0561], ["Ga", 0.6672, 0.6672, 0.0553], ["Ga", 0.8349, 0.9999, 0.0541], ["Ga", 0.6693, 0.168, 0.056], ["Ga", 0.8348, 0.501, 0.0551], ["Ga", 0.9998, 0.832, 0.0565], ["Ga", 0.9981, 0.333, 0.0547], ["N", 0.0, 0.5, 0.0691], ["N", 0.1667, 0.8333, 0.0691], ["N", 0.0, 0.0, 0.0691], ["N", 0.1667, 0.3333, 0.0691], ["N", 0.3333, 0.6667, 0.0691], ["N", 0.3333, 0.1667, 0.0691], ["N", 0.5, 0.5, 0.0691], ["N", 0.6667, 0.8333, 0.0691], ["N", 0.5, 0.0, 0.0691], ["N", 0.6667, 0.3333, 0.0691], ["N", 0.8333, 0.6667, 0.0691], ["N", 0.8333, 0.1667, 0.0691], ["Ga", 0.0, 0.5, 0.1108], ["Ga", 0.1667, 0.8333, 0.1108], ["Ga", 0.0, 0.0, 0.1108], ["Ga", 0.1667, 0.3333, 0.1108], ["Ga", 0.3333, 0.6667, 0.1108], ["Ga", 0.3333, 0.1667, 0.1108], ["Ga", 0.5, 0.5, 0.1108], ["Ga", 0.6667, 0.8333, 0.1108], ["Ga", 0.5, 0.0, 0.1108], ["Ga", 0.6667, 0.3333, 0.1108], ["Ga", 0.8333, 0.6667, 0.1108], ["Ga", 0.8333, 0.1667, 0.1108], ["N", 0.1667, 0.6667, 0.1245], ["N", 0.3333, 1.0, 0.1245], ["N", 0.1667, 0.1667, 0.1245], ["N", 0.3333, 0.5, 0.1245], ["N", 0.5, 0.8333, 0.1245], ["N", 0.5, 0.3333, 0.1245], ["N", 0.6667, 0.6667, 0.1245], ["N", 0.8333, 1.0, 0.1245], ["N", 0.6667, 0.1667, 0.1245], ["N", 0.8333, 0.5, 0.1245], ["N", 0.0, 0.8333, 0.1245], ["N", 1.0, 0.3333, 0.1245], ["Ga", 0.1667, 0.6667, 0.1662], ["Ga", 0.3333, 1.0, 0.1662], ["Ga", 0.1667, 0.1667, 0.1662], ["Ga", 0.3333, 0.5, 0.1662], ["Ga", 0.5, 0.8333, 0.1662], ["Ga", 0.5, 0.3333, 0.1662], ["Ga", 0.6667, 0.6667, 0.1662], ["Ga", 0.8333, 1.0, 0.1662], ["Ga", 0.6667, 0.1667, 0.1662], ["Ga", 0.8333, 0.5, 0.1662], ["Ga", 0.0, 0.8333, 0.1662], ["Ga", 1.0, 0.3333, 0.1662], ["N", 0.0, 0.5, 0.1799], ["N", 0.1667, 0.8333, 0.1799], ["N", 0.0, 0.0, 0.1799], ["N", 0.1667, 0.3333, 0.1799], ["N", 0.3333, 0.6667, 0.1799], ["N", 0.3333, 0.1667, 0.1799], ["N", 0.5, 0.5, 0.1799], ["N", 0.6667, 0.8333, 0.1799], ["N", 0.5, 0.0, 0.1799], ["N", 0.6667, 0.3333, 0.1799], ["N", 0.8333, 0.6667, 0.1799], ["N", 0.8333, 0.1667, 0.1799], ["Ga", 0.0, 0.5, 0.2216], ["Ga", 0.1667, 0.8333, 0.2216], ["Ga", 0.0, 0.0, 0.2216], ["Ga", 0.1667, 0.3333, 0.2216], ["Ga", 0.3333, 0.6667, 0.2216], ["Ga", 0.3333, 0.1667, 0.2216], ["Ga", 0.5, 0.5, 0.2216], ["Ga", 0.6667, 0.8333, 0.2216], ["Ga", 0.5, 0.0, 0.2216], ["Ga", 0.6667, 0.3333, 0.2216], ["Ga", 0.8333, 0.6667, 0.2216], ["Ga", 0.8333, 0.1667, 0.2216], ["N", 0.1667, 0.6667, 0.2353], ["N", 0.3333, 1.0, 0.2353], ["N", 0.1667, 0.1667, 0.2353], ["N", 0.3333, 0.5, 0.2353], ["N", 0.5, 0.8333, 0.2353], ["N", 0.5, 0.3333, 0.2353], ["N", 0.6667, 0.6667, 0.2353], ["N", 0.8333, 1.0, 0.2353], ["N", 0.6667, 0.1667, 0.2353], ["N", 0.8333, 0.5, 0.2353], ["N", 0.0, 0.8333, 0.2353], ["N", 1.0, 0.3333, 0.2353], ["H", 0.3333, 1.0, 0.257], ["H", 0.1667, 0.1667, 0.257], ["H", 0.3333, 0.5, 0.257], ["H", 0.5, 0.8333, 0.257], ["H", 0.6667, 0.6667, 0.257], ["H", 0.6667, 0.1667, 0.257], ["H", 0.8333, 0.5, 0.257], ["H", 0.0, 0.8333, 0.257], ["H", 1.0, 0.3333, 0.257], ["O", 0.3958, 0.4362, 0.6331], ["Si", 0.1508, 0.9854, 0.7601], ["Si", 0.296, 0.1824, 0.6683], ["O", 0.6965, 0.984, 0.8101], ["N", 0.6604, 0.3052, 0.9619], ["O", 0.114, 0.4821, 0.7313], ["O", 0.9782, 0.7898, 0.6913], ["O", 0.9972, 0.8492, 0.885], ["O", 0.2682, 0.0956, 0.7375], ["O", 0.7433, 0.6973, 0.9124], ["O", 0.7458, 0.8504, 0.6863], ["N", 0.7684, 0.1056, 0.9565], ["O", 0.2076, 0.883, 0.771], ["O", 0.9741, 0.1359, 0.8201], ["O", 0.9987, 0.2493, 0.9084], ["N", 0.533, 0.1502, 0.699], ["Si", 0.9217, 0.7419, 0.7237], ["N", 0.7735, 0.8724, 0.8647], ["O", 0.6961, 0.3976, 0.8648], ["Si", 0.9905, 0.8316, 0.6577], ["Si", 0.0409, 0.1296, 0.9126], ["N", 0.3055, 0.1247, 0.6356], ["O", 0.7039, 0.8037, 0.7633], ["Si", 0.9732, 0.4085, 0.8061], ["O", 0.115, 0.0165, 0.8392], ["Si", 0.2984, 0.6767, 0.8849], ["Si", 0.0305, 0.1397, 0.6575], ["O", 0.8712, 0.3256, 0.6293], ["O", 0.1393, 0.1709, 0.9409], ["O", 0.3332, 0.5124, 0.6809], ["O", 0.631, 0.3125, 0.6451], ["Si", 0.53, 0.9113, 0.8157], ["O", 0.433, 0.7434, 0.8149], ["Si", 0.3578, 0.0606, 0.7145], ["O", 0.0824, 0.4272, 0.8324], ["O", 0.8138, 0.6602, 0.8458], ["Si", 0.0431, 0.5124, 0.8547], ["Si", 0.0408, 0.5379, 0.7091], ["O", 0.2214, 0.6038, 0.9143], ["N", 0.1299, 0.8335, 0.6405], ["Si", 0.5473, 0.0132, 0.7105], ["O", 0.5118, 0.8765, 0.6848], ["O", 0.953, 0.4199, 0.8809], ["N", 0.8846, 0.8685, 0.8067], ["Si", 0.6266, 0.2956, 0.892], ["N", 0.8921, 0.9758, 0.9186], ["Si", 0.3812, 0.4387, 0.7876], ["N", 0.9432, 0.5929, 0.7273], ["Si", 0.448, 0.6315, 0.8357], ["O", 0.9254, 0.1894, 0.6698], ["O", 0.9952, 0.9829, 0.6586], ["O", 0.6507, 0.9475, 0.9065], ["Si", 0.8632, 0.8994, 0.7708], ["N", 0.3825, 0.2283, 0.9623], ["O", 0.3421, 0.6891, 0.6421], ["O", 0.2581, 0.8002, 0.9518], ["N", 0.6232, 0.8308, 0.6375], ["Si", 0.4412, 0.469, 0.6664], ["O", 0.6096, 0.6769, 0.8278], ["Si", 0.487, 0.8478, 0.6497], ["O", 0.6674, 0.3847, 0.7546], ["N", 0.4028, 0.9498, 0.7316], ["Si", 0.2037, 0.6266, 0.9476], ["O", 0.4562, 0.954, 0.7904], ["Si", 0.7715, 0.7766, 0.8344], ["Si", 0.2347, 0.1009, 0.9485], ["O", 0.0474, 0.5371, 0.9596], ["O", 0.3651, 0.4786, 0.8202], ["O", 0.1163, 0.4485, 0.6474], ["Si", 0.0301, 0.029, 0.8137], ["O", 0.2684, 0.0124, 0.9245], ["O", 0.5541, 0.3529, 0.914], ["Si", 0.1916, 0.5414, 0.7615], ["O", 0.8528, 0.7064, 0.9629], ["O", 0.317, 0.6064, 0.9649], ["N", 0.5394, 0.5341, 0.7707], ["N", 0.981, 0.8805, 0.7478], ["Si", 0.7038, 0.7562, 0.6569], ["O", 0.6743, 0.9941, 0.7216], ["Si", 0.6735, 0.1797, 0.9437], ["Si", 0.8742, 0.2608, 0.8924], ["Si", 0.5858, 0.3024, 0.6781], ["O", 0.1405, 0.9797, 0.9726], ["N", 0.678, 0.8143, 0.957], ["O", 0.807, 0.1373, 0.8685], ["Si", 0.6895, 0.9708, 0.8719], ["O", 0.2661, 0.9579, 0.8652], ["O", 0.3021, 0.7077, 0.7615], ["Si", 0.7446, 0.9603, 0.9361], ["N", 0.8337, 0.7403, 0.64], ["Si", 0.3539, 0.9308, 0.9308], ["O", 0.1329, 0.0717, 0.786], ["O", 0.8857, 0.0576, 0.7698], ["Si", 0.7666, 0.5013, 0.8378], ["N", 0.5759, 0.5166, 0.9594], ["O", 0.5, 0.146, 0.8814], ["O", 0.178, 0.2277, 0.6734], ["Si", 0.1347, 0.984, 0.8712], ["O", 0.2566, 0.4426, 0.77], ["N", 0.4353, 0.9593, 0.6384], ["Si", 0.2912, 0.9738, 0.6495], ["O", 0.9362, 0.414, 0.687], ["N", 0.5359, 0.9545, 0.8525], ["O", 0.3719, 0.8661, 0.8992], ["Si", 0.5827, 0.4112, 0.7804], ["Si", 0.2421, 0.5711, 0.6665], ["O", 0.1414, 0.1161, 0.8887], ["O", 0.5967, 0.5987, 0.6672], ["Si", 0.8491, 0.8399, 0.8949], ["Si", 0.7093, 0.6786, 0.9472], ["O", 0.7085, 0.4177, 0.6978], ["Si", 0.7577, 0.4911, 0.7283], ["O", 0.9223, 0.51, 0.8311], ["N", 0.2669, 0.0249, 0.6837], ["N", 0.4077, 0.6431, 0.8694], ["Si", 0.4222, 0.987, 0.8714], ["O", 0.1755, 0.6383, 0.6879], ["O", 0.6779, 0.4427, 0.8092], ["N", 0.5191, 0.6905, 0.7231], ["O", 0.5059, 0.0355, 0.9442], ["N", 0.7461, 0.6381, 0.7303], ["Si", 0.6218, 0.8363, 0.7072], ["Si", 0.8465, 0.1186, 0.7985], ["Si", 0.5431, 0.3545, 0.9489], ["O", 0.4158, 0.3055, 0.7893], ["N", 0.7349, 0.252, 0.9106], ["O", 0.0354, 0.1752, 0.6235], ["O", 0.1666, 0.6614, 0.865], ["N", 0.8415, 0.2639, 0.7961], ["Si", 0.6152, 0.6591, 0.7455], ["Si", 0.9542, 0.3418, 0.659], ["O", 0.0711, 0.5256, 0.7836], ["Si", 0.3449, 0.8698, 0.7643], ["N", 0.4418, 0.3262, 0.681]]}, "structure_after_r2scan": {"lattice_angstrom": [[9.567, 5.524, 0.0], [-9.567, 5.524, 0.0], [0.0, 0.0, 46.874]], "sites_fractional": [["Ga", 0.9833, 0.4852, 0.5976], ["Ga", 0.1492, 0.8287, 0.5992], ["Ga", 0.9998, 0.0118, 0.5986], ["Ga", 0.1589, 0.3259, 0.5958], ["Ga", 0.3236, 0.6642, 0.5972], ["Ga", 0.3278, 0.1635, 0.5977], ["Ga", 0.4835, 0.4906, 0.5985], ["Ga", 0.655, 0.8327, 0.5977], ["Ga", 0.4842, 0.9968, 0.5982], ["Ga", 0.6563, 0.3277, 0.6053], ["Ga", 0.8217, 0.6722, 0.6014], ["Ga", 0.8346, 0.1793, 0.5985], ["N", 0.153, 0.6599, 0.5869], ["N", 0.3196, 0.9919, 0.5834], ["N", 0.1674, 0.1657, 0.582], ["N", 0.3214, 0.499, 0.5841], ["N", 0.4878, 0.8309, 0.584], ["N", 0.498, 0.3312, 0.5857], ["N", 0.6526, 0.6616, 0.5857], ["N", 0.8266, 0.0033, 0.5864], ["N", 0.658, 0.1651, 0.587], ["N", 0.822, 0.5002, 0.5885], ["N", 0.9878, 0.836, 0.585], ["N", 0.9978, 0.3348, 0.5818], ["Ga", 0.1647, 0.6661, 0.5437], ["Ga", 0.3315, 0.999, 0.543], ["Ga", 0.1673, 0.1658, 0.5419], ["Ga", 0.3321, 0.5, 0.5427], ["Ga", 0.4986, 0.8336, 0.5428], ["Ga", 0.5006, 0.3327, 0.5441], ["Ga", 0.6651, 0.6655, 0.5439], ["Ga", 0.8332, 0.001, 0.5438], ["Ga", 0.665, 0.1671, 0.5445], ["Ga", 0.83, 0.4997, 0.5448], ["Ga", 0.9985, 0.8341, 0.5437], ["Ga", 0.0001, 0.3336, 0.5416], ["N", 0.0, 0.5, 0.5295], ["N", 0.1667, 0.8333, 0.5295], ["N", 0.0, 0.0, 0.5295], ["N", 0.1667, 0.3333, 0.5295], ["N", 0.3333, 0.6667, 0.5295], ["N", 0.3333, 0.1667, 0.5295], ["N", 0.5, 0.5, 0.5295], ["N", 0.6667, 0.8333, 0.5295], ["N", 0.5, 0.0, 0.5295], ["N", 0.6667, 0.3333, 0.5295], ["N", 0.8333, 0.6667, 0.5295], ["N", 0.8333, 0.1667, 0.5295], ["Ga", 0.0, 0.5, 0.4878], ["Ga", 0.1667, 0.8333, 0.4878], ["Ga", 0.0, 0.0, 0.4878], ["Ga", 0.1667, 0.3333, 0.4878], ["Ga", 0.3333, 0.6667, 0.4878], ["Ga", 0.3333, 0.1667, 0.4878], ["Ga", 0.5, 0.5, 0.4878], ["Ga", 0.6667, 0.8333, 0.4878], ["Ga", 0.5, 0.0, 0.4878], ["Ga", 0.6667, 0.3333, 0.4878], ["Ga", 0.8333, 0.6667, 0.4878], ["Ga", 0.8333, 0.1667, 0.4878], ["N", 0.1667, 0.6667, 0.4741], ["N", 0.3333, 1.0, 0.4741], ["N", 0.1667, 0.1667, 0.4741], ["N", 0.3333, 0.5, 0.4741], ["N", 0.5, 0.8333, 0.4741], ["N", 0.5, 0.3333, 0.4741], ["N", 0.6667, 0.6667, 0.4741], ["N", 0.8333, 1.0, 0.4741], ["N", 0.6667, 0.1667, 0.4741], ["N", 0.8333, 0.5, 0.4741], ["N", 0.0, 0.8333, 0.4741], ["N", 1.0, 0.3333, 0.4741], ["Ga", 0.1667, 0.6667, 0.4324], ["Ga", 0.3333, 1.0, 0.4324], ["Ga", 0.1667, 0.1667, 0.4324], ["Ga", 0.3333, 0.5, 0.4324], ["Ga", 0.5, 0.8333, 0.4324], ["Ga", 0.5, 0.3333, 0.4324], ["Ga", 0.6667, 0.6667, 0.4324], ["Ga", 0.8333, 1.0, 0.4324], ["Ga", 0.6667, 0.1667, 0.4324], ["Ga", 0.8333, 0.5, 0.4324], ["Ga", 0.0, 0.8333, 0.4324], ["Ga", 1.0, 0.3333, 0.4324], ["N", 0.0, 0.5, 0.4187], ["N", 0.1667, 0.8333, 0.4187], ["N", 0.0, 0.0, 0.4187], ["N", 0.1667, 0.3333, 0.4187], ["N", 0.3333, 0.6667, 0.4187], ["N", 0.3333, 0.1667, 0.4187], ["N", 0.5, 0.5, 0.4187], ["N", 0.6667, 0.8333, 0.4187], ["N", 0.5, 0.0, 0.4187], ["N", 0.6667, 0.3333, 0.4187], ["N", 0.8333, 0.6667, 0.4187], ["N", 0.8333, 0.1667, 0.4187], ["Ga", 0.0, 0.5, 0.3769], ["Ga", 0.1667, 0.8333, 0.3769], ["Ga", 0.0, 0.0, 0.3769], ["Ga", 0.1667, 0.3333, 0.3769], ["Ga", 0.3333, 0.6667, 0.3769], ["Ga", 0.3333, 0.1667, 0.3769], ["Ga", 0.5, 0.5, 0.3769], ["Ga", 0.6667, 0.8333, 0.3769], ["Ga", 0.5, 0.0, 0.3769], ["Ga", 0.6667, 0.3333, 0.3769], ["Ga", 0.8333, 0.6667, 0.3769], ["Ga", 0.8333, 0.1667, 0.3769], ["N", 0.1667, 0.6667, 0.3633], ["N", 0.3333, 1.0, 0.3633], ["N", 0.1667, 0.1667, 0.3633], ["N", 0.3333, 0.5, 0.3633], ["N", 0.5, 0.8333, 0.3633], ["N", 0.5, 0.3333, 0.3633], ["N", 0.6667, 0.6667, 0.3633], ["N", 0.8333, 1.0, 0.3633], ["N", 0.6667, 0.1667, 0.3633], ["N", 0.8333, 0.5, 0.3633], ["N", 0.0, 0.8333, 0.3633], ["N", 1.0, 0.3333, 0.3633], ["H", 0.3333, 1.0, 0.3415], ["H", 0.1667, 0.1667, 0.3415], ["H", 0.3333, 0.5, 0.3415], ["H", 0.5, 0.8333, 0.3415], ["H", 0.6667, 0.6667, 0.3415], ["H", 0.6667, 0.1667, 0.3415], ["H", 0.8333, 0.5, 0.3415], ["H", 0.0, 0.8333, 0.3415], ["H", 1.0, 0.3333, 0.3415], ["Ga", 0.0097, 0.5082, 0.9975], ["Ga", 0.1724, 0.8463, 0.9993], ["Ga", 0.0187, 0.9962, 0.0007], ["Ga", 0.1753, 0.3377, 0.005], ["Ga", 0.3403, 0.6643, 0.0011], ["Ga", 0.3531, 0.1831, 0.0009], ["Ga", 0.5165, 0.5055, 0.9979], ["Ga", 0.6763, 0.8322, 0.9967], ["Ga", 0.5088, 0.003, 0.0037], ["Ga", 0.6767, 0.3334, 0.0006], ["Ga", 0.8388, 0.6681, 0.0006], ["Ga", 0.8335, 0.1559, 0.9952], ["N", 0.1758, 0.6765, 0.013], ["N", 0.3438, 0.0068, 0.0132], ["N", 0.1766, 0.1717, 0.0143], ["N", 0.3453, 0.4995, 0.0146], ["N", 0.5088, 0.8351, 0.0123], ["N", 0.5162, 0.3431, 0.0156], ["N", 0.6731, 0.6715, 0.0145], ["N", 0.8475, 0.0001, 0.0112], ["N", 0.6774, 0.165, 0.0143], ["N", 0.8432, 0.5018, 0.0131], ["N", 0.0047, 0.8288, 0.016], ["N", 0.002, 0.3324, 0.0105], ["Ga", 0.1669, 0.6682, 0.0546], ["Ga", 0.3336, 0.0003, 0.0555], ["Ga", 0.1675, 0.1663, 0.056], ["Ga", 0.3367, 0.5004, 0.056], ["Ga", 0.5019, 0.833, 0.0551], ["Ga", 0.5024, 0.3359, 0.0558], ["Ga", 0.6671, 0.6671, 0.0551], ["Ga", 0.8349, 0.9998, 0.0538], ["Ga", 0.6688, 0.1676, 0.0557], ["Ga", 0.8347, 0.5008, 0.0547], ["Ga", 0.9997, 0.8318, 0.0563], ["Ga", 0.998, 0.3328, 0.0544], ["N", 0.0, 0.5, 0.0691], ["N", 0.1667, 0.8333, 0.0691], ["N", 0.0, 0.0, 0.0691], ["N", 0.1667, 0.3333, 0.0691], ["N", 0.3333, 0.6667, 0.0691], ["N", 0.3333, 0.1667, 0.0691], ["N", 0.5, 0.5, 0.0691], ["N", 0.6667, 0.8333, 0.0691], ["N", 0.5, 0.0, 0.0691], ["N", 0.6667, 0.3333, 0.0691], ["N", 0.8333, 0.6667, 0.0691], ["N", 0.8333, 0.1667, 0.0691], ["Ga", 0.0, 0.5, 0.1108], ["Ga", 0.1667, 0.8333, 0.1108], ["Ga", 0.0, 0.0, 0.1108], ["Ga", 0.1667, 0.3333, 0.1108], ["Ga", 0.3333, 0.6667, 0.1108], ["Ga", 0.3333, 0.1667, 0.1108], ["Ga", 0.5, 0.5, 0.1108], ["Ga", 0.6667, 0.8333, 0.1108], ["Ga", 0.5, 0.0, 0.1108], ["Ga", 0.6667, 0.3333, 0.1108], ["Ga", 0.8333, 0.6667, 0.1108], ["Ga", 0.8333, 0.1667, 0.1108], ["N", 0.1667, 0.6667, 0.1245], ["N", 0.3333, 1.0, 0.1245], ["N", 0.1667, 0.1667, 0.1245], ["N", 0.3333, 0.5, 0.1245], ["N", 0.5, 0.8333, 0.1245], ["N", 0.5, 0.3333, 0.1245], ["N", 0.6667, 0.6667, 0.1245], ["N", 0.8333, 1.0, 0.1245], ["N", 0.6667, 0.1667, 0.1245], ["N", 0.8333, 0.5, 0.1245], ["N", 0.0, 0.8333, 0.1245], ["N", 1.0, 0.3333, 0.1245], ["Ga", 0.1667, 0.6667, 0.1662], ["Ga", 0.3333, 1.0, 0.1662], ["Ga", 0.1667, 0.1667, 0.1662], ["Ga", 0.3333, 0.5, 0.1662], ["Ga", 0.5, 0.8333, 0.1662], ["Ga", 0.5, 0.3333, 0.1662], ["Ga", 0.6667, 0.6667, 0.1662], ["Ga", 0.8333, 1.0, 0.1662], ["Ga", 0.6667, 0.1667, 0.1662], ["Ga", 0.8333, 0.5, 0.1662], ["Ga", 0.0, 0.8333, 0.1662], ["Ga", 1.0, 0.3333, 0.1662], ["N", 0.0, 0.5, 0.1799], ["N", 0.1667, 0.8333, 0.1799], ["N", 0.0, 0.0, 0.1799], ["N", 0.1667, 0.3333, 0.1799], ["N", 0.3333, 0.6667, 0.1799], ["N", 0.3333, 0.1667, 0.1799], ["N", 0.5, 0.5, 0.1799], ["N", 0.6667, 0.8333, 0.1799], ["N", 0.5, 0.0, 0.1799], ["N", 0.6667, 0.3333, 0.1799], ["N", 0.8333, 0.6667, 0.1799], ["N", 0.8333, 0.1667, 0.1799], ["Ga", 0.0, 0.5, 0.2216], ["Ga", 0.1667, 0.8333, 0.2216], ["Ga", 0.0, 0.0, 0.2216], ["Ga", 0.1667, 0.3333, 0.2216], ["Ga", 0.3333, 0.6667, 0.2216], ["Ga", 0.3333, 0.1667, 0.2216], ["Ga", 0.5, 0.5, 0.2216], ["Ga", 0.6667, 0.8333, 0.2216], ["Ga", 0.5, 0.0, 0.2216], ["Ga", 0.6667, 0.3333, 0.2216], ["Ga", 0.8333, 0.6667, 0.2216], ["Ga", 0.8333, 0.1667, 0.2216], ["N", 0.1667, 0.6667, 0.2353], ["N", 0.3333, 1.0, 0.2353], ["N", 0.1667, 0.1667, 0.2353], ["N", 0.3333, 0.5, 0.2353], ["N", 0.5, 0.8333, 0.2353], ["N", 0.5, 0.3333, 0.2353], ["N", 0.6667, 0.6667, 0.2353], ["N", 0.8333, 1.0, 0.2353], ["N", 0.6667, 0.1667, 0.2353], ["N", 0.8333, 0.5, 0.2353], ["N", 0.0, 0.8333, 0.2353], ["N", 1.0, 0.3333, 0.2353], ["H", 0.3333, 1.0, 0.257], ["H", 0.1667, 0.1667, 0.257], ["H", 0.3333, 0.5, 0.257], ["H", 0.5, 0.8333, 0.257], ["H", 0.6667, 0.6667, 0.257], ["H", 0.6667, 0.1667, 0.257], ["H", 0.8333, 0.5, 0.257], ["H", 0.0, 0.8333, 0.257], ["H", 1.0, 0.3333, 0.257], ["O", 0.3916, 0.4318, 0.6329], ["Si", 0.1509, 0.9867, 0.7596], ["Si", 0.2906, 0.1713, 0.6688], ["O", 0.6954, 0.9846, 0.8099], ["N", 0.6564, 0.3023, 0.9615], ["O", 0.1101, 0.4832, 0.7313], ["O", 0.979, 0.8152, 0.6901], ["O", 0.994, 0.848, 0.8843], ["O", 0.2693, 0.0953, 0.7368], ["O", 0.7421, 0.6955, 0.9121], ["O", 0.7493, 0.8519, 0.685], ["N", 0.7644, 0.1026, 0.9564], ["O", 0.2065, 0.8822, 0.7697], ["O", 0.9726, 0.1362, 0.8197], ["O", 0.9951, 0.2466, 0.9087], ["N", 0.5342, 0.1517, 0.699], ["Si", 0.9214, 0.7509, 0.7221], ["N", 0.7697, 0.8697, 0.8644], ["O", 0.692, 0.3937, 0.8637], ["Si", 0.986, 0.8268, 0.6556], ["Si", 0.0374, 0.1268, 0.9127], ["N", 0.3007, 0.1172, 0.6356], ["O", 0.7035, 0.8064, 0.7629], ["Si", 0.9724, 0.4084, 0.8055], ["O", 0.1158, 0.022, 0.8393], ["Si", 0.2963, 0.6725, 0.8842], ["Si", 0.0261, 0.1364, 0.6559], ["O", 0.8658, 0.321, 0.6295], ["O", 0.1325, 0.1649, 0.9415], ["O", 0.3208, 0.4981, 0.6811], ["O", 0.6244, 0.3075, 0.6445], ["Si", 0.529, 0.9115, 0.8154], ["O", 0.4321, 0.7435, 0.8145], ["Si", 0.3598, 0.058, 0.7146], ["O", 0.081, 0.4257, 0.8318], ["O", 0.811, 0.6584, 0.8455], ["Si", 0.0405, 0.5094, 0.8542], ["Si", 0.0392, 0.5384, 0.7085], ["O", 0.221, 0.6017, 0.9139], ["N", 0.1272, 0.8267, 0.64], ["Si", 0.5528, 0.0179, 0.7107], ["O", 0.5163, 0.8809, 0.6844], ["O", 0.951, 0.4165, 0.8803], ["N", 0.8845, 0.8688, 0.8065], ["Si", 0.6241, 0.2934, 0.8912], ["N", 0.8884, 0.9729, 0.9183], ["Si", 0.3823, 0.4402, 0.7865], ["N", 0.9429, 0.6017, 0.7238], ["Si", 0.4469, 0.6305, 0.8349], ["O", 0.919, 0.1812, 0.6693], ["O", 0.9888, 0.9794, 0.6457], ["O", 0.6472, 0.9452, 0.9064], ["Si", 0.8627, 0.9009, 0.7705], ["N", 0.3793, 0.227, 0.9617], ["O", 0.3425, 0.6839, 0.6427], ["O", 0.2588, 0.7977, 0.9517], ["N", 0.6206, 0.8243, 0.6372], ["Si", 0.4337, 0.4619, 0.6664], ["O", 0.6086, 0.6768, 0.8268], ["Si", 0.4868, 0.8443, 0.6497], ["O", 0.6709, 0.3926, 0.7529], ["N", 0.4088, 0.9515, 0.7319], ["Si", 0.2017, 0.6241, 0.947], ["O", 0.4539, 0.9538, 0.7904], ["Si", 0.7698, 0.7757, 0.8339], ["Si", 0.2316, 0.0979, 0.9481], ["O", 0.0452, 0.5361, 0.9592], ["O", 0.365, 0.4786, 0.8191], ["O", 0.1112, 0.4487, 0.6473], ["Si", 0.0296, 0.0301, 0.8134], ["O", 0.2653, 0.0087, 0.9244], ["O", 0.5528, 0.3514, 0.9134], ["Si", 0.191, 0.5422, 0.7613], ["O", 0.8502, 0.704, 0.9628], ["O", 0.3114, 0.6001, 0.9648], ["N", 0.539, 0.5366, 0.7691], ["N", 0.9812, 0.8845, 0.7472], ["Si", 0.6994, 0.7483, 0.6569], ["O", 0.683, 0.0007, 0.7203], ["Si", 0.6707, 0.1774, 0.9432], ["Si", 0.8717, 0.2581, 0.8921], ["Si", 0.5823, 0.3006, 0.6777], ["O", 0.1389, 0.9765, 0.9723], ["N", 0.6755, 0.8118, 0.9567], ["O", 0.8048, 0.1346, 0.8683], ["Si", 0.6859, 0.9682, 0.8716], ["O", 0.2622, 0.9551, 0.8651], ["O", 0.3026, 0.7077, 0.761], ["Si", 0.7413, 0.9578, 0.9356], ["N", 0.8253, 0.7232, 0.6405], ["Si", 0.352, 0.9282, 0.9303], ["O", 0.1336, 0.0718, 0.7858], ["O", 0.8858, 0.059, 0.7696], ["Si", 0.7648, 0.5005, 0.837], ["N", 0.5739, 0.5147, 0.959], ["O", 0.496, 0.143, 0.8814], ["O", 0.1614, 0.1984, 0.6757], ["Si", 0.1323, 0.9837, 0.8709], ["O", 0.2558, 0.4426, 0.7691], ["N", 0.4326, 0.9525, 0.6376], ["Si", 0.2893, 0.9664, 0.6494], ["O", 0.935, 0.4088, 0.6873], ["N", 0.5331, 0.9531, 0.8522], ["O", 0.3701, 0.8645, 0.8989], ["Si", 0.5854, 0.4162, 0.7789], ["Si", 0.2384, 0.5669, 0.6667], ["O", 0.1398, 0.1143, 0.8893], ["O", 0.587, 0.5946, 0.6679], ["Si", 0.8459, 0.838, 0.8943], ["Si", 0.7075, 0.6769, 0.9467], ["O", 0.7063, 0.4224, 0.6959], ["Si", 0.7579, 0.4987, 0.7263], ["O", 0.9207, 0.5091, 0.8308], ["N", 0.2698, 0.0168, 0.6836], ["N", 0.4065, 0.6401, 0.8688], ["Si", 0.4188, 0.9847, 0.8709], ["O", 0.1745, 0.6378, 0.6875], ["O", 0.6808, 0.447, 0.8077], ["N", 0.5203, 0.6967, 0.7218], ["O", 0.5029, 0.033, 0.9444], ["N", 0.7462, 0.6451, 0.7284], ["Si", 0.627, 0.8415, 0.7063], ["Si", 0.8452, 0.1196, 0.7981], ["Si", 0.5404, 0.3527, 0.9482], ["O", 0.4192, 0.3085, 0.7881], ["N", 0.7322, 0.25, 0.9101], ["O", 0.0445, 0.2004, 0.6242], ["O", 0.1644, 0.6584, 0.8646], ["N", 0.8395, 0.2644, 0.7956], ["Si", 0.6146, 0.6642, 0.7444], ["Si", 0.9504, 0.3367, 0.659], ["O", 0.0712, 0.5278, 0.7834], ["Si", 0.345, 0.8695, 0.7642], ["N", 0.4345, 0.3192, 0.6807]]}, "definitions": "The barrier for holes is the channel's valence edge less the insulator's, and that for electrons is the insulator's conduction edge less the channel's. By our own rule, the glass's valence edge passes over one filled level for every 20 anions, which in oxides usually puts it 0.2 to 0.7 eV under the highest, and with nitrogen can put it further. Its conduction edge passes over up to as many empty levels that are spread over fewer than ten atoms.", "run_times": ["r²SCAN and HSE06 on the channel's crystal (4 atoms): 11 s on 16 vCPUs (Intel Xeon).", "melt, quench and vibrations of the glass with PET-MAD, 6 runs (118 atoms): 2,823 to 2,901 s each on 4 vCPUs (AMD EPYC).", "r²SCAN relaxation of the glass in the DFT code, 6 runs (118 atoms): 81 to 374 s each on 16 vCPUs (AMD EPYC, Intel Xeon).", "levels of the glass in the DFT code, once with HSE06 and twice with dielectric-dependent PBE0, 6 runs (118 atoms): 159 to 203 s each on 16 vCPUs (AMD EPYC).", "melt and quench of the insulator on the channel with PET-MAD, 10 runs (302 atoms): 615 to 4,286 s each on 16 vCPUs (AMD EPYC, Intel Xeon).", "r²SCAN relaxation of the stack in the DFT code, 10 runs (392 atoms): 285 to 813 s each on 16 vCPUs (AMD EPYC, Intel Xeon)."]}